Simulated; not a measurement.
{"formula": "NaCe3S6", "space_group": "Cmc2_1", "property": "Bader charges", "method": {"name": "r²SCAN, with Bader's analysis of the density", "program": "our DFT code", "known_error": "In our tests on over 100 crystals, our DFT code's and VASP's mean charges of an element differed by 0.01 e in the median, and by about 0.3 e at most, in perchlorates, where our DFT code's match a calculation with all the electrons."}, "notes": ["Sites are numbered by element in the order of the structure's list, and are given only where an element's atoms differ by 0.05 e or more.", "A Bader charge is not an oxidation state: in a salt it's usually smaller, and in an alloy it also counts how the atoms share the space.", "Our own script averages the atoms' charges, and gives any maximum of the density on a bond between two like atoms of a non-metal or metalloid to those atoms.", "The remaining notes are on the crystal's structure and ground state.", "r²SCAN leaves the 4f electron of trivalent Ce at the Fermi level, which can make an insulator a metal. A partly filled 4f shell has several states in r²SCAN, and a calculation can end in one that is up to 0.1 eV per atom above the lowest.", "Beside the open 4f shell of trivalent Ce, Eu or Yb, the gap in r²SCAN usually opens at the 4f levels, and was 4 to 8 times too narrow in our tests on five oxides.", "r²SCAN can choose the wrong magnetic order, or give one to a crystal that really has none."], "caution": "The crystal's structure or ground state is in some doubt; see the notes after the results.", "structure": {"cell": {"a": 10.687, "b": 13.266, "c": 6.928}, "sites": [["Na", "4a", 0, 0.1708, 0], ["Ce", "4a", 0, 0.3948, 0.394], ["Ce", "8b", 0.1831, 0.1065, 0.4916], ["S", "4a", 0, 0.0077, 0.2548], ["S", "4a", 0, 0.2339, 0.6295], ["S", "8b", 0.161, 0.4704, 0.6873], ["S", "8b", 0.1746, 0.2712, 0.229]], "relaxed_in": "r²SCAN", "starting_structure": "a calculated one from the Alexandria database"}, "values": {"mean_charges_e": {"Na": 0.86, "Ce": 1.97, "S": -1.13}, "charges_of_unlike_sites_e": {"S1": -1.25, "S2": -1.05, "S3": -1.11, "S4": -1.11}, "mean_basin_volumes_Å3": {"Na": 9.6, "Ce": 19.1, "S": 29.8}}, "ground_state": {"method": "r²SCAN", "program": "our DFT code", "energy_above_hull_meV_per_atom": 45, "magnetic_order": "antiferromagnetic", "kind_of_order_is_decided_in_this_method": false}, "notes_on_the_results": {"notes": ["The remaining notes are on the crystal's structure and ground state.", "The magnetic order is undecided, since the lowest states are too close to rank with confidence."]}, "run_times": {"this_property": ["Our DFT code, r²SCAN single point with Bader charges (20 atoms, 90 k-points, spin-polarised): 3.4 min on 16 vCPUs (Intel Xeon)."]}}